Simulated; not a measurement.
{"formula": "LiBa4Ga5Se12", "space_group": "P-42_1c", "property": "relaxed structure and ground state", "method": {"name": "optB88-vdW", "program": "VASP 6.6.1", "in_general": "The crystal is relaxed with density functional theory in VASP, a plane-wave PAW code, using optB88-vdW, a nonlocal van der Waals functional, with spin. DFT starts from a learned potential's guess (PET-MAD or PET-OMat) where that lies near the starting structure, and from the starting structure too where the guess goes far. A few collinear magnetic orders are tried wherever a moment survives, and the relaxation keeps the starting symmetry unless such an order lowers it. All this is at 0 K, for perfectly ordered crystals, without zero-point energy, spin–orbit coupling or a Hubbard U. VASP gives the energies, forces and stresses, and our own optimiser moves the atoms and the cell, with the stress corrected for the finite cutoff."}, "values": {"volume_Å3_per_atom": 28.16, "density_g_per_cm3": 4.97, "formation_energy_eV_per_atom": -1.278, "band_gap_eV": 1.68, "least_direct_gap_eV": 1.68, "magnetic_order": "none"}, "structure": {"cell": {"a": 13.742, "c": 6.561}, "sites": [["Li", "2a", 0, 0, 0], ["Ba", "8e", 0.0198, 0.3069, 0.0504], ["Ga", "2b", 0, 0, 0.5], ["Ga", "8e", 0.1431, 0.7559, 0.5512], ["Se", "8e", 0.0128, 0.6411, 0.5493], ["Se", "8e", 0.0965, 0.9038, 0.7389], ["Se", "8e", 0.1947, 0.7953, 0.2036]], "relaxed_in": "optB88-vdW", "starting_structure": "a measured one from the Crystallography Open Database", "before_relaxation": {"space_group": "P-42_1c", "cell": {"a": 13.591, "c": 6.515}, "sites": [["Li", "2a", 0, 0, 0], ["Ba", "8e", 0.0224, 0.2997, 0.0478], ["Ga", "2b", 0, 0, 0.5], ["Ga", "8e", 0.1416, 0.7566, 0.553], ["Se", "8e", 0.0123, 0.6405, 0.5455], ["Se", "8e", 0.0896, 0.9, 0.7392], ["Se", "8e", 0.196, 0.7919, 0.2097]]}}, "measured": ["Measured at 93 K: a = 13.591 Å and c = 6.515 Å (Yin et al., Dalton Transactions, 2012; COD 7018053). The relaxed volume is 3.0% larger. In the measured cell, the relaxed fractional coordinates put every atom within 0.11 Å of its measured place."], "notes_on_the_results": {"notes": ["Relaxed LiBa₄Ga₅Se₁₂: space group P-42_1c, 44 atoms in the primitive cell, 28.16 Å³ per atom, 4.97 g/cm³", "Neighbours: Li has 4 Se at 2.54 Å [LiSe₄ tetrahedron, angles 95 to 117°]. Ba has 9 Se (7 at 3.28 to 3.42 and 2 at 3.89 to 4.24 Å), 3 Ga (1 at 3.85, 1 at 4.06 and 1 at 4.07 Å) and 1 Li at 4.24 Å [1 more Se at 4.89 Å]. Ga1 and Ga2 have 4 Se at 2.39 to 2.47 Å [GaSe₄ tetrahedron, angles 100 to 114°]. Se1 has 1 Ga at 2.39 Å and 4 Ba at 3.28 to 3.39 Å. Se2 has 2 Ga at 2.44 and 2.46 Å, 1 Li at 2.54 Å and 2 Ba at 3.37 and 3.89 Å. Se3 has 2 Ga at 2.45 and 2.47 Å (107° apart) and 3 Ba (1 at 3.41, 1 at 3.42 and 1 at 4.24 Å). The shortest Li–Ga distance is 3.28 Å and Ga–Ga 3.90 Å.", "Formation energy: −1.278 eV per atom, from bcc Li (space group Im-3m), bcc Ba (space group Im-3m), α-Ga (space group Cmce) and trigonal Se (space group P3_121).", "Magnetism: no moments survive from a start with parallel spins.", "Band gap (optB88-vdW): 1.68 eV, direct, at Γ."]}, "run_times": {"this_calculation": ["The learned potential PET-MAD, first guess at the structure, which DFT may not use (44 atoms): 14 s on 4 vCPUs (Intel Xeon).", "VASP, optB88-vdW single point, 2 runs (44 atoms): 6.2 min (24 k-points) and 8.1 min (4 k-points, spin-polarised, light settings) on 32 vCPUs.", "The learned potential PET-OMat, finite-difference Hessian to precondition DFT's relaxation (44 atoms): 16 s on 4 vCPUs (AMD EPYC).", "VASP, optB88-vdW relaxation (44 atoms, 4 k-points, 3 steps): 44 min on 32 vCPUs (AMD EPYC).", "VASP, optB88-vdW single point with band energies (44 atoms, 8 k-points, bands at 51 k-points): 20 min on 32 vCPUs (Intel Xeon).", "Together these used 42 vCPU-hours."]}}